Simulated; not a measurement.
{"series": "Exchange of hydroxide, oxide or water for H₂O₂, to give V(V) with n × peroxide, at a net charge of 0", "what_changes": "the number of ligands, n", "about": "These values are gathered from the members' own records, and the series may have further members that aren't given here. A pair of members is compared in the methods that have both. The methods disagree on it if two put it in opposite orders, each by more than any stated margin, and it's otherwise too close to tell if one is within that margin. Signs are counted likewise. A percentage is null where the mean size is within the margin. Agreement between methods doesn't show that they're right.", "quantities": [{"quantity": "log₁₀ K of exchange, with 12 outer waters", "methods_and_checks": ["Single points in def2-TZVPD and SMD water, with any CCSD(T) in a local approximation (DLPNO) and near its basis limit, on B3LYP-D4's structures and vibrations of the lowest forms that a learned potential proposed, at 25 °C. Any CCSD(T) has ωB97M-V's outer waters. All methods share their arrangements, which scatter by about 6 kJ/mol a solute, so small differences between members may be chance. We found too few measured constants of this sort to check it. As a rough guide, this is the check of our binding constants. Against 553 binding constants that were measured, or follow from measured constants, ωB97M-V's values with 12 outer waters were 2.5 powers of ten off on average (50% of their mean size), with a mean error of +1.8."], "members": [{"member": "n = 1", "note": "[VO(OH)₃] + H₂O₂ ⇌ [VO(O₂)(OH)(H₂O)₂]. Its record lists a doubt.", "ωB97M-V": 4.5, "PBE0-D3(BJ)": 2.5, "r²SCAN-D4": 5.3}, {"member": "n = 2", "note": "[VO(O₂)(OH)(H₂O)₂] + H₂O₂ ⇌ [VO(HO₂)(O₂)(H₂O)₂] + H₂O. Its record lists a doubt.", "ωB97M-V": 4.9, "PBE0-D3(BJ)": 5.6, "r²SCAN-D4": 5.7}], "agreement": {"margin": 0.5, "all methods": {"on_each_member's_sign": {"agree": 2, "disagree": 0}, "on_each_pair's_order": {"agree": 0, "disagree": 0}}, "PBE0-D3(BJ) against ωB97M-V": {"on_each_member's_sign": {"agree": 2, "disagree": 0}, "on_each_pair's_order": {"agree": 0, "disagree": 0}, "mean_difference": -0.65, "mean_absolute_difference_as_percent_of_the_mean_size": 28.7, "mean_absolute_difference_in_changes_between_members_as_percent_of_their_mean_size": null}, "r²SCAN-D4 against ωB97M-V": {"on_each_member's_sign": {"agree": 2, "disagree": 0}, "on_each_pair's_order": {"agree": 0, "disagree": 0}, "mean_difference": 0.8, "mean_absolute_difference_as_percent_of_the_mean_size": 17.0, "mean_absolute_difference_in_changes_between_members_as_percent_of_their_mean_size": null}}}, {"quantity": "log₁₀ K of exchange, with no outer waters", "methods_and_checks": ["Single points in def2-TZVPD and SMD water, with any CCSD(T) in a local approximation (DLPNO) and near its basis limit, on B3LYP-D4's structures and vibrations of the lowest forms that a learned potential proposed, at 25 °C. Each species' form was chosen by ωB97M-V, allowing for outer waters, and so needn't be its lowest without them, or in another method. We found too few measured constants of this sort to check it. As a rough guide, this is the check of our binding constants. Against 553 binding constants that were measured, or follow from measured constants, ωB97M-V's values with no outer waters were 9.3 powers of ten off on average (185% of their mean size), with a mean error of +9.3.", "The local approximation can err more for a metal's oxo ions than for other species. On seven such reactions it was within 0.04 eV of canonical CCSD(T) for four, and off by 1.0, 2.2 and 2.3 powers of ten for the rest, the last being for HMnO₄'s pKa with no outer waters, which it puts at −2.0 against the canonical −4.3 (about 50% off)."], "members": [{"member": "n = 1", "note": "[VO(OH)₃] + H₂O₂ + H₂O ⇌ [VO(O₂)(OH)(H₂O)₃]. Its record lists a doubt.", "ωB97M-V": -4.7, "PBE0-D3(BJ)": -6.3, "r²SCAN-D4": -1.8, "LC-ωPBE-D3(BJ)": -6.4}, {"member": "n = 2", "note": "[VO(O₂)(OH)(H₂O)₃] + H₂O₂ ⇌ [VO(HO₂)(O₂)(H₂O)] + 3 H₂O. Its record lists a doubt.", "ωB97M-V": 8.1, "PBE0-D3(BJ)": 9.7, "r²SCAN-D4": 8.9, "LC-ωPBE-D3(BJ)": 9.5, "CCSD(T)": 7.6}]}, {"quantity": "the product's shortest bond from the centre to that ligand, in Å", "methods_and_checks": ["B3LYP-D4 in C-PCM water, with no outer waters. Each species' form was chosen by ωB97M-V, allowing for outer waters, and so needn't be its lowest without them, or in another method."], "members": [{"member": "n = 1", "note": "In [VO(O₂)(OH)(H₂O)₃].", "B3LYP-D4": 1.876}, {"member": "n = 2", "note": "In [VO(HO₂)(O₂)(H₂O)].", "B3LYP-D4": 1.823}]}]}